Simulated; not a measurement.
{"formula": "MnSAt", "space_group": "Pmmn", "property": "one free layer's structure and bands, and the energy to peel it off the crystal", "method": {"name": "r²SCAN+rVV10", "program": "dft", "known_error": "Layers with moments or a Hubbard U are all but untested against measurement, and in our tests of r²SCAN+rVV10 on others its exfoliation energies lay within the wide scatter of measurements for three crystals and 35% under the one measurement for a fourth, and of gapless layers only graphene has been compared, whose work function it put 0.3 eV too low."}, "notes": ["The layer's values leave out spin–orbit coupling.", "The free layer keeps the order of spins that it has within the crystal, and no other was tried.", "r²SCAN can give a metal moments that the real one lacks, so the layer's may be false, and so may the bands that it has with them.", "The layer was relaxed with about 14 Å of vacuum between its images, keeping its symmetry, and wasn't tested for distortions or unstable vibrations. Its cell is converged to about 0.3% by its stress, with any steps made between relaxations in fixed cells.", "The space group and the ground state are the bulk crystal's, as are the sizes of the errors in the later notes, though their warnings about the method hold for the layer too.", "The remaining notes are on the crystal's structure and ground state.", "Nearly all the compounds of At from which the hull is built are copies of like elements' compounds, so a missing competing phase is likelier than usual.", "Spin–orbit coupling, left out unless a result names it, is strong in At. In our r²SCAN tests it raised four astatides' formation energies by 0.2 eV per At atom, lowered KAtF₄'s by as much, and narrowed the astatides' gaps by up to 0.9 eV.", "r²SCAN+rVV10 can give a metal moments that are too large, or that the real one lacks, and can choose the wrong order.", "r²SCAN's large moments on Mn made several metals' volumes over 5% too large in our tests."], "caution": "Some of these results are doubtful; see the notes after them.", "values": {"exfoliation_energy_meV_per_Å2": 19.4, "exfoliation_energy_meV_per_atom": 59, "layer_band_gap_eV": 0.0, "layer_states_at_fermi_level_per_eV_per_atom": 0.66, "layer_work_function_eV": 5.44, "layer_magnetic_order": "antiferromagnetic", "layer_thickness_between_outermost_nuclei_Å": 6.19, "layer_strain_when_freed_percent": {"least": -0.9, "greatest": -0.4}, "layer_spacing_in_the_crystal_Å": 8.91, "shortest_contact_between_layers_Å": 4.16}, "structure": {"free_layer": {"layer_group_in_its_standard_setting": "pmmn", "cell": {"a": 3.718, "b": 4.815, "gamma": 90.0}, "columns": ["element", "x", "y", "height_Å", "moment_within_its_sphere_μB"], "atoms": [["Mn", 0.75, 0.75, -0.899, -3.78], ["Mn", 0.25, 0.25, 0.899, 3.78], ["S", 0.75, 0.25, -0.664, 0.0], ["S", 0.25, 0.75, 0.664, 0.0], ["At", 0.25, 0.75, -3.096, 0.08], ["At", 0.75, 0.25, 3.096, -0.08]], "relaxed_in": "r²SCAN+rVV10"}, "bulk_crystal": {"origin_choice": 2, "cell": {"a": 3.752, "b": 4.837, "c": 8.914}, "sites": [["Mn", "2a", 0.25, 0.25, 0.0974], ["S", "2b", 0.25, 0.75, 0.0753], ["At", "2b", 0.25, 0.75, 0.6577]], "relaxed_in": "r²SCAN+rVV10", "starting_structure": "a guess, made by putting other elements into a structure that a learned potential had relaxed, and scaling its cell"}}, "ground_state": {"method": "r²SCAN+rVV10", "program": "dft", "energy_above_hull_meV_per_atom": 76, "magnetic_order": "antiferromagnetic", "kind_of_order_is_decided_in_this_method": false}, "notes_on_the_results": {"notes": ["The shortest contact between the crystal's layers is At–At, which may be partly a chemical bond, unlike those in the van der Waals crystals of our tests.", "The remaining notes are on the crystal's structure and ground state.", "The magnetic order is undecided, since the lowest states are too close to rank with confidence.", "Against the structure on which the magnetic orders were first compared, the lowest one's relaxation shifts atoms by up to 0.07 Å."]}, "run_times": {"this_property": ["r²SCAN+rVV10 single point, 5 runs (spin-polarised): from 48 s (6 atoms, 180 k-points, cell with vacuum) to 4.2 min (12 atoms, 720 k-points) on 16 vCPUs (Intel Xeon), summing to 10 min.", "r²SCAN+rVV10 relaxation in a fixed cell, 4 runs (6 atoms, 180 k-points, spin-polarised, cell with vacuum): from 2.6 min (4 steps) to 8.9 min (3 steps) on 16 vCPUs (Intel Xeon), summing to 17 min.", "r²SCAN+rVV10 single point with band energies (6 atoms, 180 k-points, bands at 158 k-points, spin-polarised, cell with vacuum): 92 s on 16 vCPUs (Intel Xeon).", "Together these used 7.7 vCPU-hours."]}}